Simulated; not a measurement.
{"formula": "HfZr3", "space_group": "Pmmn", "property": "optical response and colour of a metal", "method": {"name": "r²SCAN", "program": "dft", "known_error": "In our tests on 21 metals, its reflectance near 633 nm missed the measured one by 4 percentage points in the median, but by 19 to 28 in copper, TiN and AuAl₂, and in an earlier test by 38 in VN."}, "notes": ["The spectrum is that of independent particles, without local fields or spin–orbit coupling. The free electrons' damping isn't calculated, but taken as 0.1 eV. The transitions between bands are smeared by 0.1 eV, and their lifetimes, which would smooth peaks and dips, are left out.", "A reflectance is a flat surface's at normal incidence, and the colour is that of its mirror reflection in daylight. They and ε are means over polarisations. The film is free-standing and has that mean ε, and the sunlight is AM1.5G. The sphere is far smaller than the wavelength, and a value for a range is a mean over photon energy. The dip is the lowest clear local minimum from 390 to 750 nm, and its place is only rough.", "The lowest plasmon is taken as the first energy at which ε₁ rises through zero with an ε₂ under 2, or under 5 if that zero is sharp. The strongest peak of energy loss can lie far higher."], "structure": {"origin_choice": 2, "cell": {"a": 5.12, "b": 6.47, "c": 5.604}, "sites": [["Hf", "2a", 0.25, 0.25, 0.1695], ["Zr", "2b", 0.25, 0.75, 0.1622], ["Zr", "4e", 0.25, -0.0002, 0.6673]], "relaxed_in": "r²SCAN", "starting_structure": "a calculated one from the Open Quantum Materials Database"}, "values": {"unscreened_plasma_energy_of_free_electrons_eV": 3.87, "least_unscreened_plasma_energy_over_polarisations_eV": 3.71, "polarisation_of_plasmon_and_onset": "none, as they are those of the mean ε", "lowest_plasmon_eV": 7.91, "interband_onset_eV": null, "reflectance_percent": {"450 nm": 60, "550 nm": 63, "633 nm": 61, "650 nm": 61}, "permittivity_at_633_nm": {"ε1": -2.1, "ε2": 30}, "dip_in_reflectance": {"wavelength_nm": 740, "reflectance_percent": 59}, "interband_ε2": {"0.5 eV": 30, "0.75 eV": 55, "1 eV": 41, "1.25 eV": 38, "1.5 eV": 35, "2 eV": 29, "3 eV": 17, "5 eV": 8.1}, "plasmonic_quality_−ε1/ε2_at_633_nm": 0.07, "colour_CIELAB": {"L*": 83, "a*": -2, "b*": 1, "C*": 3}, "sunlight_absorbed_by_an_opaque_piece_percent": 38, "daylight_through_a_10_nm_film_percent": 15, "width_of_hyperbolic_range_eV": 0.0, "absorption_of_a_small_sphere_in_water_um2_per_um3": {"400 to 700 nm": 11, "700 to 1350 nm": 3.8}, "mean_interband_ε2_from_800_to_2500_nm": 42}, "ground_state": {"method": "r²SCAN", "program": "dft", "energy_above_hull_meV_per_atom": 33, "magnetic_order": "none"}, "notes_on_the_results": {"notes": ["The free electrons' plasma energy is 3.87 eV (4.1 along a, 3.7 along b and 3.8 along c). The mean ε₁ first rises through zero at 0.52 eV, but with an ε₂ of 41 that is too damped to count as a plasmon. The lowest zero that is sharp, or has little loss, is the plasmon at 7.91 eV. By axis, the lowest plasmons are: none under 8 eV (a zero at 0.41 eV is too damped) along a, 7.77 eV (a zero at 0.59 eV is too damped) along b and none under 8 eV (a zero at 0.59 eV is too damped) along c.", "Up to 8 eV, the mean ε₂ of the transitions between bands has a local peak of 58 at 0.8 eV. It is already over 1 at 0.3 eV, the lowest energy that is looked at, so no onset is given. A clear window, in which it stays under 1 just above the plasmon, is looked for only where the plasmon lies under 5 eV.", "At 633 nm, by axis, ε is −19 + 37i along a, 6.0 + 26i along b and 6.4 + 27i along c. Depending on the polarisation, it reflects 73% along a, 55% along b and 55% along c, a contrast of 18 points.", "The absorption of a small sphere of it in water has no strong, clear peak between 0.5 and 5 eV, but rises to 65 μm² per μm³ by 5 eV. The sphere's plasmon needs ε₁ near −3.5 and a small ε₂.", "From 1.71 eV to 2.32 eV, ε₁ is negative for one polarisation and positive for another, and that is the widest of several such stretches. But to count as hyperbolic it has to be larger in size than ε₂ in both, and no such range is 0.05 eV wide. Within that stretch it comes nearest at 1.84 eV, where ε is −14 + 47i along a, 6.1 + 26i along b and 6.6 + 26i along c."]}, "run_times": {"this_property": ["r²SCAN single point with independent-particle optics (8 atoms, 336 k-points, 168-point k-mesh for the optics, 159 bands, k·p interpolation between the k-points): 2.6 min on 4 vCPUs (Intel Xeon)."]}}